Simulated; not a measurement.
{"formula": "Fe2NbAl", "space_group": "Fm-3m", "property": "refractive index and optical absorption", "method": {"name": "r²SCAN by independent particles, moved to HSE06's gap, without excitons, local fields, phonons or spin–orbit coupling", "program": "dft", "known_error": "In our tests on 54 crystals with direct gaps over 1.2 eV, it missed the refractive index measured below the gap by 3% on average, while Abbe numbers were about a quarter too high, and absorption near the edge was often only half the measured."}, "notes": ["The onsets share the error of HSE06's gap. In our tests on eight compounds of Cr, Fe, Co or Ni without moments, HSE06's gap was always wider than the measured one, by 0.5 to 2.3 eV, about as much as it lay above plain r²SCAN's.", "The remaining notes are on the crystal's structure and ground state.", "r²SCAN puts the magnetic metals Cr, Fe and Co too low in energy beside many of their compounds, so one that has been made can seem unstable, most of all where that element is among its competing phases.", "In an intermetallic compound, boride, carbide or silicide of a transition metal, the gap in r²SCAN can be too wide as well as too narrow."], "caution": "Some of these results are doubtful; see the notes after them.", "structure": {"cell": {"a": 5.875}, "sites": [["Fe", "8c", 0.25, 0.25, 0.25], ["Nb", "4a", 0, 0, 0], ["Al", "4b", 0.5, 0.5, 0.5]], "relaxed_in": "r²SCAN", "starting_structure": "a calculated one from the Open Quantum Materials Database"}, "values": {"refractive_index_at_long_wavelengths": 5.03, "electronic_permittivity": 25.3, "refractive_index_at_589_nm": 5.58, "abbe_number": null, "onset_of_direct_absorption_at_1_per_μm_eV": 1.24, "onset_above_band_gap_eV": 0.06, "onset_of_direct_absorption_at_10_per_μm_eV": 1.45, "direct_absorption_at_589_nm_per_μm": 34, "efficiency_of_an_ideal_solar_cell_0.5_μm_thick_by_direct_absorption_percent": 31.6}, "ground_state": {"method": "r²SCAN", "program": "dft", "energy_above_hull_meV_per_atom": 18, "magnetic_order": "none"}, "notes_on_the_results": {"notes": ["Every transition is moved up by 0.57 eV, which makes the least direct gap 1.18 eV, as in HSE06. That is also its band gap.", "The transition across r²SCAN's least direct gap, at X, is weak: its Kane energy 2|p|²/m is 0.72 eV, as a mean over polarisations. That is summed over the 2 transitions within about 0.03 eV of the lowest. The first transition at that point whose mean Kane energy is 1 eV or more lies 0.11 eV higher.", "Up to 8 eV, the mean ε₂, smoothed, has a peak of 50 at 3.1 eV.", "Light of 589 nm lies above the direct gap, so the index there is the real part of a complex one, which we haven't tested and which can change fast with the wavelength. The index rises by 0.4148 from 656 to 486 nm, for an Abbe number of 11.0, which doesn't count, since the crystal absorbs at or near those wavelengths.", "Sunlight (AM1.5G) offers 41.1 mA/cm² above the band gap of 1.18 eV, of which a film 500 nm thick on a mirror, with no reflection at its front, absorbs 38.9. With only the radiative loss of a perfect absorber with that gap, a film's efficiency would be 31.6%.", "Spin–orbit coupling, which is left out, narrows the band gap by 0.05 eV, and may move the onsets by as much."]}, "run_times": {"this_property": ["HSE06 single point with band energies (4 atoms, 7×7×7 k-mesh, bands at 2 k-points): 14 s on 16 vCPUs (AMD EPYC).", "r²SCAN single point with independent-particle optics, 2 runs (4 atoms, 9×9×9 k-mesh): 4 s (1 k-point for the optics, 21 empty bands) and 17 s (28 empty bands) on 4 vCPUs (AMD EPYC).", "Together these used 5.1 vCPU-minutes."]}}